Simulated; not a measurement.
{"material": "amorphous SiO₂/largely crystalline HfO₂ with an oxide layer of B", "family": "dipole layers between amorphous silica and largely crystalline hafnia", "design": {"dopant": "B", "codopant": null, "share": 50}, "added_cations_1e14_per_cm2": {"B": 7.26}, "method": "Learned potentials made this structure. NEP89 quenched the two films, and PET-MAD relaxed them, and then, with every mass set to 25 u, melted the middle of the stack at 5000 K, held it at 3200 K for 4.5 ps, cooled it to 1400 K in 9 ps and then to 100 K, and relaxed it. r²SCAN at 500 eV (PAW, Γ point, dipole correction) then relaxed it for up to 12 steps, towards 0.12 eV/Å. Atoms tagged 0 stayed where the potentials put them, and those tagged 2 moved as one body. A threshold shift is the vacuum step of a blank, which is the same stack with a layer of HfO₂, less this stack's.", "check_against_measurements": "This method missed its check: for six elements, differences between mean shifts were 0.32 V off, where 0.25 was allowed and predicting no change gives 0.44. That supports a large change's direction, and not its size. The other quantities are unchecked. No measured shift was compared for B.", "limits": "There is no silicon channel, gate metal or fixed charge, and the layer was put at the interface by hand. The potentials have no explicit long-range electrostatics. PET-MAD's energies favour large dipoles more than r²SCAN's do, so it probably exaggerates differences between layers. The slab's free faces can set its gap.", "note": "This is one small glass. Its step scatters by about 0.8 V from glass to glass, so only the mean of many is a prediction. A state's shares are as the DFT code divides it among the atoms, and another division would give other shares.", "caution": "Some of these results are doubtful; see the notes after them.", "zero_of_the_shifts": "The blank only adds HfO₂ to HfO₂, which should shift nothing, yet its vacuum step lies 0.26 ± 0.05 V from that of the stack with no layer, for an unknown cause. So the zero of these shifts is unsure by about that much, and those from the blank were mostly more negative than the measured ones. This layer's mean shift is negative from the blank and positive from the stack with no layer, so the calculation doesn't show which way it moves a threshold.", "threshold_shift_of_all_cells_V": {"mean": -0.07, "standard_error": 0.08, "cells": 127, "mean_from_the_stack_with_no_layer": 0.189}, "r2SCAN": {"vacuum_step_hafnia_less_silica_eV": -0.866, "slab_gap_eV": 4.541, "highest_filled_state_shares": {"O": 0.95, "Si": 0.0, "Hf": 0.05, "B": 0.0}, "lowest_empty_state_shares": {"O": 0.39, "Si": 0.0, "Hf": 0.6, "B": 0.0}, "threshold_shift_V": -0.964, "largest_force_left_eV_per_angstrom": 0.194, "dopants": {"B": {"effective_coordination_number": 2.94, "oxygen_bond_angstrom": 1.367, "share_of_its_oxygens_on_Si": 0.27, "share_of_its_oxygens_on_Hf": 0.64}}, "Si_O_Si_bridges": 44, "oxygens_on_one_Si": 8, "O_O_bonds": 0}, "structure_from_the_learned_potentials": {"cell_angstrom": [10.5, 10.5, 29.0], "elements": "O O Si O O Si O O O O Si Si O Si O O Si Si Si O Si O O O Si Si O O O O Si Si O O O O Si O O O O O Si O Si Si O Si O O O O Si O O O O O O O O Si O Si Si Si O O Si O O O O O Hf O O O O O O Hf Hf Hf Hf O Hf Hf O O O O O O O Hf O Hf O O O O O O Hf O Hf Hf O O Hf O Hf O O O O O Hf Hf Hf O O Hf O O O Hf O O O Hf Hf O O Hf O O O O Hf Hf O O O B B O O O O O B B O O B O O O O B B B", "tags": "10011100110111100111001010010100011010000001010000110001011001111111010121122121211112211111222221211221122211222122111111112222111221221211222211111111111111111111", "positions_angstrom": [[10.311, 6.008, 10.2], [4.109, 6.675, 7.594], [1.584, 4.051, 8.118], [9.33, 10.154, 12.372], [7.62, 5.904, 10.79], [1.385, 5.784, 10.578], [2.352, 7.379, 5.841], [8.678, 5.124, 7.735], [2.737, 1.714, 10.141], [8.938, 3.461, 9.839], [1.629, 8.667, 6.562], [9.117, 6.063, 11.305], [0.851, 6.399, 14.493], [1.707, 8.632, 9.772], [6.929, 0.294, 12.999], [1.655, 8.47, 8.188], [7.398, 9.168, 8.651], [1.672, 5.22, 13.733], [8.499, 0.925, 12.961], [2.833, 0.675, 14.955], [3.836, 0.393, 6.419], [2.869, 3.189, 7.65], [6.02, 8.551, 12.428], [0.127, 3.354, 7.953], [4.793, 3.566, 12.298], [7.943, 5.652, 6.371], [7.91, 9.407, 5.551], [0.283, 9.139, 10.396], [6.96, 10.434, 7.73], [2.147, 7.182, 10.334], [5.672, 6.67, 8.014], [6.789, 10.482, 6.11], [5.194, 10.15, 5.869], [2.935, 9.645, 10.05], [5.163, 6.604, 11.263], [5.534, 3.272, 6.776], [9.331, 9.069, 11.153], [0.074, 8.82, 6.074], [6.182, 8.06, 8.71], [6.534, 6.389, 6.683], [7.602, 4.289, 5.498], [2.514, 9.981, 6.167], [3.943, 3.288, 6.42], [5.064, 0.49, 10.673], [9.007, 8.393, 6.276], [5.431, 0.605, 12.279], [3.984, 0.674, 8.025], [2.973, 6.073, 6.588], [8.116, 2.613, 7.401], [3.692, 1.853, 5.666], [0.58, 2.699, 11.409], [1.858, 4.515, 9.683], [9.042, 3.619, 8.249], [3.614, 4.779, 5.766], [7.008, 1.477, 5.465], [5.651, 4.006, 11.011], [8.846, 6.849, 5.724], [1.566, 5.505, 12.152], [9.375, 4.656, 12.15], [8.65, 8.45, 7.875], [5.913, 5.393, 8.982], [3.72, 0.505, 9.659], [8.501, 2.118, 11.874], [9.53, 3.23, 11.328], [2.149, 2.265, 11.556], [6.097, 5.484, 10.564], [9.194, 7.593, 11.864], [3.192, 3.437, 12.037], [7.038, 2.917, 6.235], [8.078, 9.432, 10.126], [1.665, 5.462, 7.34], [2.275, 1.1, 12.689], [0.311, 5.896, 23.528], [3.686, 9.429, 19.853], [2.289, 4.067, 19.306], [7.951, 7.638, 21.52], [5.231, 0.642, 21.715], [5.607, 1.112, 19.014], [7.996, 2.386, 23.474], [1.056, 10.202, 18.685], [0.306, 2.397, 23.534], [10.327, 1.336, 18.189], [10.237, 8.58, 18.112], [9.108, 4.234, 18.984], [6.513, 8.904, 14.431], [0.304, 9.399, 23.535], [6.704, 4.137, 23.101], [7.51, 7.436, 19.561], [9.17, 9.343, 19.742], [0.515, 4.67, 18.81], [9.567, 5.079, 15.441], [3.919, 2.468, 19.793], [7.952, 4.135, 21.516], [7.996, 9.383, 23.48], [5.231, 4.142, 21.711], [1.453, 7.648, 23.106], [10.481, 0.644, 21.718], [7.35, 0.3, 19.519], [2.701, 7.654, 21.519], [1.414, 2.176, 19.198], [4.122, 7.334, 17.657], [7.951, 0.634, 21.522], [5.231, 7.645, 21.713], [9.159, 2.234, 19.73], [3.031, 7.618, 19.334], [10.479, 7.647, 21.719], [4.116, 2.393, 22.0], [6.702, 7.638, 23.104], [7.723, 10.057, 15.563], [5.354, 2.15, 12.733], [1.451, 0.647, 23.109], [8.001, 5.882, 23.474], [9.367, 2.392, 22.003], [6.056, 6.21, 19.61], [5.555, 2.39, 23.528], [2.747, 9.399, 23.479], [9.057, 6.042, 19.928], [7.785, 5.022, 17.72], [5.156, 5.223, 18.187], [8.089, 6.418, 16.332], [10.222, 2.965, 15.31], [10.114, 7.117, 16.395], [1.243, 7.494, 18.704], [2.811, 0.642, 19.198], [2.702, 4.145, 21.515], [2.752, 5.897, 23.47], [2.749, 2.4, 23.477], [9.369, 5.891, 22.002], [8.14, 0.656, 17.702], [9.871, 10.099, 16.742], [5.882, 6.354, 16.562], [9.365, 9.394, 22.006], [6.7, 0.637, 23.106], [3.398, 4.346, 17.74], [5.558, 5.891, 23.525], [4.119, 5.894, 21.997], [6.472, 9.14, 19.628], [10.481, 4.142, 21.717], [9.608, 2.983, 17.216], [7.574, 7.334, 14.643], [1.456, 4.145, 23.104], [4.114, 9.394, 22.004], [5.554, 9.39, 23.532], [2.702, 0.651, 21.522], [5.215, 8.571, 15.889], [2.356, 1.112, 16.165], [4.364, 5.698, 13.794], [5.877, 3.444, 18.735], [1.116, 3.775, 14.177], [4.766, 6.987, 13.57], [8.234, 7.88, 17.722], [4.3, 10.431, 13.27], [5.051, 7.493, 16.656], [10.433, 6.194, 15.446], [9.13, 1.644, 14.28], [3.596, 5.755, 19.854], [5.185, 2.381, 19.127], [3.116, 0.9, 17.263], [5.167, 4.654, 13.437], [3.158, 5.437, 14.321], [1.092, 1.709, 16.294], [5.337, 7.408, 12.368], [3.116, 0.589, 13.647], [8.505, 10.389, 16.588]]}, "structure_after_r2SCAN": {"cell_angstrom": [10.5, 10.5, 29.0], "elements": "O O Si O O Si O O O O Si Si O Si O O Si Si Si O Si O O O Si Si O O O O Si Si O O O O Si O O O O O Si O Si Si O Si O O O O Si O O O O O O O O Si O Si Si Si O O Si O O O O O Hf O O O O O O Hf Hf Hf Hf O Hf Hf O O O O O O O Hf O Hf O O O O O O Hf O Hf Hf O O Hf O Hf O O O O O Hf Hf Hf O O Hf O O O Hf O O O Hf Hf O O Hf O O O O Hf Hf O O O B B O O O O O B B O O B O O O O B B B", "tags": "10011100110111100111001010010100011010000001010000110001011001111111010121122121211112211111222221211221122211222122111111112222111221221211222211111111111111111111", "positions_angstrom": [[10.136, 5.943, 10.176], [4.109, 6.675, 7.594], [1.584, 4.051, 8.118], [9.21, 10.122, 12.344], [7.411, 5.971, 10.918], [1.207, 5.743, 10.602], [2.352, 7.379, 5.841], [8.678, 5.124, 7.735], [2.44, 1.639, 9.994], [8.822, 3.461, 9.814], [1.629, 8.667, 6.562], [8.956, 6.036, 11.304], [0.192, 6.128, 14.49], [1.628, 8.602, 9.778], [6.689, 0.208, 12.664], [1.655, 8.47, 8.188], [7.398, 9.168, 8.651], [1.16, 5.04, 13.762], [8.206, 0.806, 12.811], [2.368, 0.422, 14.847], [3.836, 0.393, 6.419], [2.869, 3.189, 7.65], [5.451, 8.408, 12.278], [0.127, 3.354, 7.953], [4.577, 3.543, 12.288], [7.943, 5.652, 6.371], [7.91, 9.407, 5.551], [0.206, 9.135, 10.374], [6.96, 10.434, 7.73], [1.972, 7.15, 10.397], [5.672, 6.67, 8.014], [6.789, 10.482, 6.11], [5.194, 10.15, 5.869], [2.869, 9.602, 10.057], [4.804, 6.415, 11.097], [5.534, 3.272, 6.776], [9.267, 9.032, 11.147], [0.074, 8.82, 6.074], [6.182, 8.06, 8.71], [6.534, 6.389, 6.683], [7.602, 4.289, 5.498], [2.514, 9.981, 6.167], [3.943, 3.288, 6.42], [4.806, 0.64, 10.691], [9.007, 8.393, 6.276], [5.182, 0.652, 12.282], [3.984, 0.674, 8.025], [2.973, 6.073, 6.588], [8.116, 2.613, 7.401], [3.692, 1.853, 5.666], [0.409, 2.676, 11.345], [1.775, 4.528, 9.686], [9.042, 3.619, 8.249], [3.614, 4.779, 5.766], [7.008, 1.477, 5.465], [5.578, 3.939, 11.083], [8.846, 6.849, 5.724], [1.284, 5.41, 12.181], [9.177, 4.616, 12.128], [8.65, 8.45, 7.875], [5.913, 5.393, 8.982], [3.554, 0.506, 9.62], [8.357, 2.068, 11.817], [9.368, 3.198, 11.309], [1.959, 2.21, 11.443], [5.954, 5.418, 10.569], [9.13, 7.561, 11.858], [3.022, 3.37, 11.867], [7.038, 2.917, 6.235], [8.028, 9.418, 10.126], [1.665, 5.462, 7.34], [2.123, 1.047, 12.567], [-0.859, 5.306, 23.341], [2.567, 8.841, 19.676], [1.168, 3.505, 19.138], [6.781, 7.048, 21.332], [4.06, 0.052, 21.527], [4.621, 0.659, 18.927], [6.825, 1.796, 23.286], [0.008, 9.672, 18.453], [-0.865, 1.806, 23.346], [9.253, 0.826, 18.026], [9.172, 8.108, 17.895], [8.03, 3.695, 18.783], [5.491, 8.552, 14.349], [-0.866, 8.809, 23.347], [5.533, 3.547, 22.914], [6.378, 6.865, 19.346], [8.077, 8.817, 19.543], [-0.575, 4.18, 18.705], [8.862, 4.72, 15.266], [2.822, 1.928, 19.601], [6.781, 3.545, 21.328], [6.825, 8.792, 23.292], [4.06, 3.552, 21.524], [0.283, 7.058, 22.918], [9.31, 0.054, 21.53], [6.296, -0.269, 19.323], [1.531, 7.063, 21.331], [0.333, 1.618, 19.052], [3.004, 6.809, 17.447], [6.781, 0.044, 21.334], [4.06, 7.055, 21.526], [8.056, 1.677, 19.538], [1.901, 7.051, 19.142], [9.308, 7.057, 21.531], [2.945, 1.803, 21.813], [5.531, 7.048, 22.917], [6.698, 9.748, 15.349], [5.104, 2.158, 12.872], [0.281, 0.057, 22.921], [6.83, 5.292, 23.287], [8.196, 1.801, 21.815], [4.954, 5.616, 19.32], [4.384, 1.8, 23.341], [1.576, 8.808, 23.291], [7.888, 5.456, 19.746], [6.9, 4.436, 17.364], [3.923, 4.724, 17.909], [7.158, 5.929, 16.096], [9.7, 2.685, 15.251], [9.132, 6.831, 16.13], [0.119, 6.97, 18.516], [1.723, 0.074, 19.05], [1.532, 3.555, 21.328], [1.581, 5.307, 23.282], [1.579, 1.81, 23.29], [8.198, 5.301, 21.815], [7.082, 0.223, 17.523], [8.824, 9.695, 16.549], [4.858, 5.888, 16.412], [8.194, 8.804, 21.818], [5.53, 0.047, 22.918], [2.162, 3.824, 17.5], [4.388, 5.301, 23.338], [2.948, 5.304, 21.809], [5.373, 8.582, 19.385], [9.31, 3.552, 21.53], [8.8, 2.489, 17.04], [6.548, 6.962, 14.521], [0.286, 3.554, 22.916], [2.944, 8.804, 21.816], [4.383, 8.8, 23.344], [1.531, 0.061, 21.334], [4.183, 8.118, 15.785], [1.677, 0.694, 16.019], [3.754, 5.653, 13.694], [4.669, 2.961, 18.408], [0.629, 3.566, 14.132], [3.936, 6.951, 13.254], [7.209, 7.319, 17.542], [4.09, 10.398, 13.305], [4.007, 7.011, 16.506], [9.636, 5.886, 15.288], [8.595, 1.423, 14.249], [2.48, 5.19, 19.638], [4.086, 1.883, 18.924], [2.266, 0.334, 17.181], [4.694, 4.703, 13.407], [2.641, 5.309, 14.38], [0.419, 1.267, 16.041], [4.757, 7.288, 12.14], [2.823, 0.482, 13.596], [7.474, 10.021, 16.392]]}, "notes_on_the_results": {"known_limit": "The melt's height was fixed by an assumed volume for each oxide, mostly near its crystal's, so the added thickness largely repeats that input, and says little about which volumes suit a glass. Also, the blank's own HfO₂ opens about two Si–O–Si bridges a cell, and leaves about four more oxygens on one Si, so a gain in bridges against the blank needn't mean that a layer makes any. "}, "run_times": ["melt and quench of 2 cells with the learned potential PET-MAD, 64 runs (164 atoms): 2,351 to 4,803 s each on 4 vCPUs (AMD EPYC, Intel Xeon).", "r²SCAN relaxation, 128 runs (164 atoms): 96 to 655 s each on 16 vCPUs (AMD EPYC, Intel Xeon).", "HSE06 single point, 4 runs (164 atoms): 414 to 902 s each on 16 vCPUs (AMD EPYC, Intel Xeon)."]}